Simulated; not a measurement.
{"formula": "BaCrS3", "space_group": "Cm", "property": "band gap", "method": {"name": "HSE06, without phonons or spin–orbit coupling", "program": "dft", "known_error": "In our tests HSE06 left no gap in two magnets that are measured to have one of about 1 eV or more."}, "notes": ["The calculation keeps the crystal's symmetry, so it could miss a gap that needs orbitals or charges to order, or atoms to pair.", "The remaining notes are on the crystal's structure and ground state.", "Without a U, r²SCAN can turn an insulating sulfide or selenide with moments into a metal, as r²SCAN did GaV₄S₈ in our tests, though most such metals had no gap in HSE06 either.", "r²SCAN can give a metal moments that are too large, or that the real one lacks, and can choose the wrong order."], "structure": {"cell": {"a": 11.788, "b": 6.566, "c": 5.801, "beta": 95.79}, "sites": [["Ba", "2a", 0, 0, 0], ["Ba", "2a", 0.3281, 0, 0.5048], ["Cr", "2a", 0.6556, 0, 0.7372], ["Cr", "2a", 0.6678, 0, 0.2656], ["S", "2a", 0.505, 0, 0.9728], ["S", "2a", 0.8236, 0, 0.5429], ["S", "4b", 0.0791, 0.2528, 0.4818], ["S", "4b", 0.2458, 0.2583, 0.0178]], "relaxed_in": "r²SCAN", "starting_structure": "a guess, made by putting other elements into another crystal's structure, and relaxing or resizing it with learned potentials"}, "values": {"band_gap_eV": 0.0}, "ground_state": {"method": "r²SCAN", "program": "dft", "energy_above_hull_meV_per_atom": 91, "band_gap_eV": 0.0, "magnetic_order": "ferromagnetic"}, "notes_on_the_results": {"notes": ["It isn't counted as a half-metal in HSE06: the minority spin has a gap of 1.92 eV, but the Fermi level lies at or beyond its lower edge.", "The remaining notes are on the crystal's structure and ground state.", "The crystal's relaxation began in space group Cmc2_1 with 10 atoms in the primitive cell, and didn't keep that symmetry."]}, "run_times": {"this_property": ["HSE06 single point with band energies, 2 runs (10 atoms, 64 k-points, bands at 8 k-points, spin-polarised): 60 s each on 16 vCPUs (AMD EPYC).", "PBEsol+U single point, 6 runs (10 atoms, 18 k-points, spin-polarised): 9 to 13 s each on 4 vCPUs, summing to 66 s.", "PBEsol+U search for the lowest filling of the orbitals (10 atoms, 18 k-points, spin-polarised, light settings): 25 s on 4 vCPUs (AMD EPYC).", "Together these used 38 vCPU-minutes."]}}